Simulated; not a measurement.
{"material": "Tc in Ti", "family": "solutes and basal stacking faults in ruthenium and titanium", "design": {"metal": "Ti", "solute": "Tc"}, "method": "The DFT code. r²SCAN with PAW at 420 eV and Gaussian smearing of 0.2 eV, extrapolated to none. Periodic stacks of six basal layers of four atoms, with and without the intrinsic fault I₂, have their atoms relaxed in a fixed cell, on a mesh of 17×17×6 k-points in Ru and 15×15×6 in Ti. A solute's volume comes from the stress in a crystal of 96 atoms, which the learned potential PET-OMat (for Ru) or PET-MAD (for Ti) relaxes first. V, Cr, Mn, Fe and Co are given a starting spin. If that potential finds that a rattle lowers any stack with the solute, all four start from its rattled minima, on a coarser mesh.", "check_against_measurements": {"summary": "No measured slope was found for any hcp metal, so the checks are on others. Five solutes' slopes in Cu and Ag were off by 60% of their size, and the ratio between two pure fcc metals' faults by about 30%. A sixth slope, of Mg in Al (Kritzinger 1967), whose measured change is within its own error, was missed by 36 mJ/m² for each at.%. The one hcp metal with a measured fault, Co, came out with the wrong sign (−75 mJ/m², against 27, Korner 1983), and so isn't offered.", "properties": {"slope of the stacking-fault energy": {"bar": "unchecked", "least_change_taken_as_resolved": "20 mJ/m² per at.%"}}}, "no_result": "In the learned potential PET-MAD, two layers of a stack slide 0.6 Å over each other, so it no longer has the stacking that was meant.", "run_times": ["r²SCAN lattice constants in the DFT code (2 atoms): 86 s on 16 vCPUs (Intel Xeon).", "r²SCAN equation of state in the DFT code (2 atoms): 23 s on 16 vCPUs (Intel Xeon).", "vibrations with the learned potential PET-MAD (96 atoms): 45 s on 16 vCPUs (AMD EPYC).", "search for sites, and vibrations, with the learned potential PET-MAD (96 atoms): 145 s on 16 vCPUs (AMD EPYC).", "r²SCAN relaxation, 3 runs (24 to 96 atoms): 23 to 960 s each on 16 vCPUs (AMD EPYC).", "r²SCAN relaxation (24 atoms): 325 s on 60 vCPUs (AMD EPYC).", "search for states of lower symmetry with the learned potential PET-MAD (24 atoms): 186 s on 16 vCPUs (AMD EPYC)."]}